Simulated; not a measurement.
{"series": "Capture at the (+3/+2) level of C_O in bixbyite In₂O₃, alone and with a neighbouring defect", "what_changes": "the neighbour", "about": "These values are gathered from the members' own records, and the series may have further members that aren't given here. A pair of members is compared in the methods that have both. The methods disagree on it if two put it in opposite orders, each by more than any stated margin, and it's otherwise too close to tell if one is within that margin. Signs are counted likewise. A percentage is null where the mean size is within the margin. Agreement between methods doesn't show that they're right.", "quantities": [{"quantity": "the level above the valence band, in eV", "methods_and_checks": ["DFT, in supercells of 120 to 224 sites, with the screened hybrid HSE06, r²SCAN with 1/ε∞ of exact exchange (DD-r²SCAN), the middle-range hybrid HISS and plain r²SCAN. Each has its own band edges and its own curves, along the line between the two charges' minima. A small v is a vacancy. HSE06's levels passed their lab check, missing 55 measured ones, mostly in Si, Ge and GaN, by 0.13 eV on average (10% of the gap), while HISS's and r²SCAN's failed it. HSE06's differences within a host missed by 0.14 eV, nearly their own mean size, its only three in oxides were about 0.4 eV too shallow, and no gate oxide or silicon nitride was checked."], "members": [{"member": "Al_In–C_O", "note": "It lies on site 2 of In's 2 kinds (6 O at a mean 2.19 Å in the crystal). Its own record has further notes. In Al_In–C_O(+3), C has left its site. In Al_In–C_O(+2), C has left its site. Its +3 is a form that was reached from a neighbouring charge, 0.83 eV (32% of the gap) under the search's, and other members may have such a form uncounted.", "HSE06": 2.3, "DD-r²SCAN": 2.86, "HISS": 2.96}, {"member": "C_O–Ga_In", "note": "It lies on site 2 of In's 2 kinds (6 O at a mean 2.19 Å in the crystal). Its own record has further notes. In C_O–Ga_In(+3), C has left its site. In C_O–Ga_In(+2), C has left its site.", "HSE06": 2.27, "DD-r²SCAN": 2.83, "HISS": 2.93}, {"member": "C_O–Zr_In", "note": "It lies on site 2 of In's 2 kinds (6 O at a mean 2.19 Å in the crystal). +3 is never the stable charge. Its own record has further notes. In C_O–Zr_In(+3), C has left its site. In C_O–Zr_In(+2), C has left its site.", "HSE06": 1.91, "DD-r²SCAN": 2.47, "HISS": 2.47, "r²SCAN": 1.21}, {"member": "C_O–Hf_In", "note": "It lies on site 2 of In's 2 kinds (6 O at a mean 2.19 Å in the crystal). +3 is never the stable charge. Its own record has further notes. In C_O–Hf_In(+3), C has left its site. In C_O–Hf_In(+2), C has left its site.", "HSE06": 1.9, "DD-r²SCAN": 2.3, "HISS": 2.43, "r²SCAN": 1.07}], "agreement": {"margin": 0.03, "all methods": {"on_each_member's_sign": {"agree": 4, "disagree": 0}, "on_each_pair's_order": {"agree": 4, "disagree": 0, "too_close_to_tell": 2}}, "DD-r²SCAN against HSE06": {"on_each_member's_sign": {"agree": 4, "disagree": 0}, "on_each_pair's_order": {"agree": 4, "disagree": 0, "too_close_to_tell": 2}, "mean_difference": 0.52, "mean_absolute_difference_as_percent_of_the_mean_size": 24.8, "mean_absolute_difference_in_changes_between_members_as_percent_of_their_mean_size": 30.8}, "HISS against HSE06": {"on_each_member's_sign": {"agree": 4, "disagree": 0}, "on_each_pair's_order": {"agree": 4, "disagree": 0, "too_close_to_tell": 2}, "mean_difference": 0.603, "mean_absolute_difference_as_percent_of_the_mean_size": 28.8, "mean_absolute_difference_in_changes_between_members_as_percent_of_their_mean_size": 31.4}, "r²SCAN against HSE06": {"on_each_member's_sign": {"agree": 2, "disagree": 0}, "on_each_pair's_order": {"agree": 0, "disagree": 0, "too_close_to_tell": 1}, "mean_difference": -0.765, "mean_absolute_difference_as_percent_of_the_mean_size": 40.2, "mean_absolute_difference_in_changes_between_members_as_percent_of_their_mean_size": null}}}, {"quantity": "the mean of the two charges' relaxation energies, in eV", "methods_and_checks": ["DFT, in supercells of 120 to 224 sites, with the screened hybrid HSE06, r²SCAN with 1/ε∞ of exact exchange (DD-r²SCAN), the middle-range hybrid HISS and plain r²SCAN. Each has its own band edges and its own curves, along the line between the two charges' minima. A small v is a vacancy. These missed their lab check: 20 in HSE06, mostly in GaN, were too large by 0.17 eV on average (53% of their mean), as an offset and not a factor, though changes within a host were good to 28%."], "members": [{"member": "Al_In–C_O", "note": "It lies on site 2 of In's 2 kinds (6 O at a mean 2.19 Å in the crystal). Its own record has further notes. In Al_In–C_O(+3), C has left its site. In Al_In–C_O(+2), C has left its site. Its +3 is a form that was reached from a neighbouring charge, 0.83 eV (32% of the gap) under the search's, and other members may have such a form uncounted. HSE06's, DD-r²SCAN's and HISS's rest on an extended curve.", "HISS": 0.8}, {"member": "C_O–Ga_In", "note": "It lies on site 2 of In's 2 kinds (6 O at a mean 2.19 Å in the crystal). Its own record has further notes. In C_O–Ga_In(+3), C has left its site. In C_O–Ga_In(+2), C has left its site. HSE06's, DD-r²SCAN's and HISS's rest on an extended curve.", "DD-r²SCAN": 0.62, "HISS": 0.75}, {"member": "C_O–Zr_In", "note": "It lies on site 2 of In's 2 kinds (6 O at a mean 2.19 Å in the crystal). +3 is never the stable charge. Its own record has further notes. In C_O–Zr_In(+3), C has left its site. In C_O–Zr_In(+2), C has left its site. HSE06's, DD-r²SCAN's, HISS's and r²SCAN's rest on an extended curve.", "HSE06": 0.96, "DD-r²SCAN": 1.05, "HISS": 1.13, "r²SCAN": 0.85}, {"member": "C_O–Hf_In", "note": "It lies on site 2 of In's 2 kinds (6 O at a mean 2.19 Å in the crystal). +3 is never the stable charge. Its own record has further notes. In C_O–Hf_In(+3), C has left its site. In C_O–Hf_In(+2), C has left its site. HSE06's, DD-r²SCAN's and r²SCAN's rest on an extended curve.", "HSE06": 1.16, "DD-r²SCAN": 1.24, "HISS": 1.3, "r²SCAN": 1.03}]}, {"quantity": "the classical barrier to capturing an electron, in eV, where the level is in the gap and the curves give one under 2.5", "methods_and_checks": ["DFT, in supercells of 120 to 224 sites, with the screened hybrid HSE06, r²SCAN with 1/ε∞ of exact exchange (DD-r²SCAN), the middle-range hybrid HISS and plain r²SCAN. Each has its own band edges and its own curves, along the line between the two charges' minima. A small v is a vacancy. These missed their lab check: half of 16 in HSE06 were 0.12 to 2.3 eV where the measured activation energy is under 0.09, so a high one doesn't show that the real capture is slow."], "members": [{"member": "Al_In–C_O", "note": "It lies on site 2 of In's 2 kinds (6 O at a mean 2.19 Å in the crystal). Its own record has further notes. In Al_In–C_O(+3), C has left its site. In Al_In–C_O(+2), C has left its site. Its +3 is a form that was reached from a neighbouring charge, 0.83 eV (32% of the gap) under the search's, and other members may have such a form uncounted. HSE06's, DD-r²SCAN's and HISS's rest on an extended curve.", "HSE06": 0.02, "DD-r²SCAN": 0.01, "HISS": 0.0}, {"member": "C_O–Ga_In", "note": "It lies on site 2 of In's 2 kinds (6 O at a mean 2.19 Å in the crystal). Its own record has further notes. In C_O–Ga_In(+3), C has left its site. In C_O–Ga_In(+2), C has left its site. HSE06's, DD-r²SCAN's and HISS's rest on an extended curve.", "HSE06": 0.0, "DD-r²SCAN": 0.01, "HISS": 0.0}, {"member": "C_O–Zr_In", "note": "It lies on site 2 of In's 2 kinds (6 O at a mean 2.19 Å in the crystal). +3 is never the stable charge. Its own record has further notes. In C_O–Zr_In(+3), C has left its site. In C_O–Zr_In(+2), C has left its site. HSE06's, DD-r²SCAN's, HISS's and r²SCAN's rest on an extended curve.", "HSE06": 0.02, "DD-r²SCAN": 0.0, "HISS": 0.0, "r²SCAN": 0.04}, {"member": "C_O–Hf_In", "note": "It lies on site 2 of In's 2 kinds (6 O at a mean 2.19 Å in the crystal). +3 is never the stable charge. Its own record has further notes. In C_O–Hf_In(+3), C has left its site. In C_O–Hf_In(+2), C has left its site. HSE06's, DD-r²SCAN's and r²SCAN's rest on an extended curve.", "HSE06": 0.05, "DD-r²SCAN": 0.0, "HISS": 0.0, "r²SCAN": 0.05}], "agreement": {"margin": 0.03, "all methods": {"on_each_member's_sign": {"agree": 0, "disagree": 0, "too_close_to_tell": 4}, "on_each_pair's_order": {"agree": 0, "disagree": 0, "too_close_to_tell": 6}}, "DD-r²SCAN against HSE06": {"on_each_member's_sign": {"agree": 0, "disagree": 0, "too_close_to_tell": 4}, "on_each_pair's_order": {"agree": 0, "disagree": 0, "too_close_to_tell": 6}, "mean_difference": -0.0175, "mean_absolute_difference_as_percent_of_the_mean_size": null, "mean_absolute_difference_in_changes_between_members_as_percent_of_their_mean_size": null}, "HISS against HSE06": {"on_each_member's_sign": {"agree": 0, "disagree": 0, "too_close_to_tell": 4}, "on_each_pair's_order": {"agree": 0, "disagree": 0, "too_close_to_tell": 6}, "mean_difference": -0.0225, "mean_absolute_difference_as_percent_of_the_mean_size": null, "mean_absolute_difference_in_changes_between_members_as_percent_of_their_mean_size": null}, "r²SCAN against HSE06": {"on_each_member's_sign": {"agree": 1, "disagree": 0, "too_close_to_tell": 1}, "on_each_pair's_order": {"agree": 0, "disagree": 0, "too_close_to_tell": 1}, "mean_difference": 0.01, "mean_absolute_difference_as_percent_of_the_mean_size": 28.6, "mean_absolute_difference_in_changes_between_members_as_percent_of_their_mean_size": 66.7}}}, {"quantity": "the classical barrier to capturing a hole, in eV, where the level is in the gap and the curves give one under 2.5", "methods_and_checks": ["DFT, in supercells of 120 to 224 sites, with the screened hybrid HSE06, r²SCAN with 1/ε∞ of exact exchange (DD-r²SCAN), the middle-range hybrid HISS and plain r²SCAN. Each has its own band edges and its own curves, along the line between the two charges' minima. A small v is a vacancy. These missed their lab check: half of 16 in HSE06 were 0.12 to 2.3 eV where the measured activation energy is under 0.09, so a high one doesn't show that the real capture is slow."], "members": [{"member": "Al_In–C_O", "note": "It lies on site 2 of In's 2 kinds (6 O at a mean 2.19 Å in the crystal). Its own record has further notes. In Al_In–C_O(+3), C has left its site. In Al_In–C_O(+2), C has left its site. Its +3 is a form that was reached from a neighbouring charge, 0.83 eV (32% of the gap) under the search's, and other members may have such a form uncounted."}, {"member": "C_O–Ga_In", "note": "It lies on site 2 of In's 2 kinds (6 O at a mean 2.19 Å in the crystal). Its own record has further notes. In C_O–Ga_In(+3), C has left its site. In C_O–Ga_In(+2), C has left its site."}, {"member": "C_O–Zr_In", "note": "It lies on site 2 of In's 2 kinds (6 O at a mean 2.19 Å in the crystal). +3 is never the stable charge. Its own record has further notes. In C_O–Zr_In(+3), C has left its site. In C_O–Zr_In(+2), C has left its site.", "r²SCAN": 0.04}, {"member": "C_O–Hf_In", "note": "It lies on site 2 of In's 2 kinds (6 O at a mean 2.19 Å in the crystal). +3 is never the stable charge. Its own record has further notes. In C_O–Hf_In(+3), C has left its site. In C_O–Hf_In(+2), C has left its site.", "r²SCAN": 0.0}]}]}